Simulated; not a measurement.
{"property": "core-level binding energies and their shifts (XPS)", "surface": "Si(100)-(2×1), with one H on each dimer atom", "species": "What this step leaves on the surface.", "step": "Ligand exchange on a hydrogen-ended face, on Si(100)-(2×1), with one H on each dimer atom: Mn(EtCp)₂ binds at Si–H and loses EtCp as EtCpH", "equation": "Si–H* + Mn(EtCp)₂ → Si–Mn(EtCp)* + EtCpH", "notation": "A star marks what is bound to the surface. EtCp is ethylcyclopentadienyl.", "molecules": ["Mn(EtCp)₂, bis(ethylcyclopentadienyl)manganese", "EtCpH, 1-ethylcyclopentadiene"], "structure_from": "r²SCAN+rVV10 in our DFT code relaxed it, after a search with a learned potential. In that functional the step's energy is +0.10 eV, where a negative one is downhill. That doesn't show that the step occurs, and the product may have lower forms.", "series": ["Core levels after a step on several surfaces: Mn(EtCp)₂ binds at X–H and loses EtCp as EtCpH, changing the surface", "Core levels after a step on Si(100)-(2×1), with one H on each dimer atom: M(EtCp)₂ binds at Si–H and loses EtCp as EtCpH, changing the central atom M", "Core levels after a step on Si(100)-(2×1), with one H on each dimer atom: MnL₂ binds at Si–H and loses L as HL, changing the ligand L"], "slab": "The slab was cut from the bulk crystal, with 7 atomic layers and an H-capped back. The lowest 2 layers and their H are held. Here its cell has 56 Si, 32 H, Mn and 7 C in all, on 1.18 nm², which makes 0.85 of the added species per nm². This is the flat monohydride, whereas a wafer that was last cleaned in HF is rougher and richer in H.", "definition": "A binding energy is the energy that takes one electron out of that atom's core shell, with the other electrons relaxed and the nuclei held, as in the main line of an X-ray photoelectron spectrum (XPS). It counts from the clean face's vacuum level, with the substrate's own lines held where they are on the clean face, as spectra are aligned in practice. A measured spectrum counts from the sample's Fermi level, and so lies several eV lower, so it's the distances between the lines here, the substrate's included, that compare with one. A shift is this line less the other, so that a positive one is a higher binding energy. Its initial-state part is the change in the depth of the shell's Kohn–Sham level without a hole, and its final-state part is the rest, which is negative where the hole is better screened. Satellites, multiplets and vibrations are left out.", "method": "Plane-wave PAW DFT in VASP 6.6.1, in r²SCAN, HSE06 and PBEsol, all on that one structure, with a cutoff of 450 eV, real-space projectors, Gaussian smearing of 0.05 eV, a shifted 2×2 mesh, and the Coulomb kernel cut off across the vacuum. The PAW files are Si_GW, H, Mn_sv and C. Each energy is the difference of two self-consistent total energies, with and without the hole (ΔSCF). The hole is spherical and has no spin, and the rest of the core is frozen. The runs are spin-polarised, with the total moment held at 5 μB. The electron leaves the slab. Our own classical correction turns the thin slab, with a hole in every cell, into a thick solid with one hole. It treats the hole as a charge in a layered dielectric (after Komsa and Pasquarello, Phys. Rev. Lett. 110, 095505, 2013), whose permittivity is the slab's own answer to a field in r²SCAN. With a hole the bands' fillings are held, with few or no empty bands, so VASP's warnings of too few bands and of their order are expected. The energy is minimised until a step gains under 3 meV, or for at most 21 steps (twice, if those still gain over 30), in PBEsol from the ground state's orbitals, and then in each other functional from the last one's. That aims at the state which grows out of the ground state, though where the hole pulls an empty level down, electrons can drift into it. HSE06 took one point of that mesh, plus r²SCAN's change from there to the whole mesh. Charges are Bader's, from critic2, and count the hole's own. They're only a rough guide to a shift, since a hole makes its atom's basin swell, and the border between two atoms of one element moves easily. So a species' gain of Bader electrons overstates what the hole draws from the slab, most of all where its atom is bonded to the surface. A bond here is a distance within about 0.4 Å of the sum of two covalent radii.", "scale": "The calculation gives only differences, so each functional is made to match one measured line of each element, which no shift depends on: Mn 2p3/2 at 638.7 eV from the Fermi level in ferromagnetic MnP (as given by Grosvenor, 2008), with HSE06 made to match r²SCAN on Mn(MeCp)(CO)3 gas instead; C 1s at 290.84 eV in CH4 gas (as given by Wang and Chong, 2025); Si 2p3/2 at 107.1 eV in SiH4 gas (our estimate from the 107.3 eV that Ozaki et al., 2016 give for Si 2p, which we take for the doublet's centre). ", "known_errors": "Our lab check was on bare and ended faces of Si, Ge, diamond and SiC, small organic molecules on Si and Ge, and bare III–V faces. r²SCAN missed 31 measured shifts between two lines of one element in one sample by 0.12 eV on average, or 25% of their mean size (HSE06 by 0.12 eV and PBEsol by 0.14 eV), and by 0.6 at most, and had the right sign in 24 of the 25 of 0.2 eV or more. It missed 6 distances between lines of unlike elements by 0.17 eV on average, or 0.06% (HSE06 by 0.16 eV and PBEsol by 0.24 eV), and by 0.3 at most. In a change of those from one species or surface to another it missed by 0.23 eV, or 25% of the changes' mean size. That met our own marks. It had no case like this one, with such a species on this sort of substrate, so these values' errors may be larger. A transition metal's own line in a compound is less sure: r²SCAN missed 6 measured shifts of Ti, Cr, Fe and Co between gases by 0.45 eV on average, or 18% (HSE06 by 0.30 eV). The scale of Mn is set in a metallic crystal, and carries over to other materials less well. On such scales r²SCAN's binding energies of gases were off from measurements by -0.1 to +0.1 eV for Sn, -1.2 to -0.3 eV for Ti, -1.1 to -0.3 eV for Cr, +0.3 to +0.4 eV for Fe and +0.2 to +0.9 eV for Co (at most 0.3%), and no other element was tested. A distance between such a line and another element's has that error too, and shifts between like compounds should be surer. On the molecules by which we chose the PAW files, r²SCAN's shifts differed on average from those of all-electron PySCF, whose whole core relaxes, by 0.05 eV for C (1%; 10 molecules; 0.03 eV in the final-state part alone) and 0.18 eV for Si (7%; 6 molecules; 0.11 eV in the final-state part alone). No all-electron calculation has tested the frozen core of Mn. In tests on a few insulators and semiconductors, a line moved by 0.03 eV on average and 0.16 at most with the holes twice as far apart, at the same coverage (21 holes, in PBEsol); by 0.03 eV on average and 0.10 at most with a thicker slab (9 holes, in PBEsol); by 0.01 eV on average and 0.08 at most with a finer k-mesh (15 holes, in PBEsol); by 0.03 eV on average and 0.13 at most with a cutoff of 600 eV and exact projectors (9 holes, in r²SCAN). No shift of a surface species from a free molecule was checked against measurements, and such a one also has the error of the face's vacuum level. The lines are for this coverage, and include the field of the species in the other cells. In three PBEsol tests outside metals, a quarter of the coverage moved a line by 0.14 to 0.37 eV, or 14 to 27% of the species' change to the vacuum level. A line also depends on its structure: bonds 0.02 Å shorter moved one molecule's Hf 4f by 0.22 eV.", "substrate": {"about": "Its own lines are of a hole on one atom near the clean slab's middle, which is only 4 Å under its outermost atoms, moved by their initial-state shifts to the mean of that element's atoms there.", "binding_energy_eV": {"Si 2p3/2": {"r²SCAN": 103.85, "HSE06": 103.91, "PBEsol": 103.99}}, "standard_deviation_of_those_atoms'_levels_in_r²SCAN_eV": {"Si": 0.17}, "electronic_permittivity_in_the_slab's_middle_in_r²SCAN": 11.4, "change_of_the_vacuum_level_from_the_clean_face's_in_r²SCAN_eV": -0.53}, "lines": [{"line": "Mn 2p3/2", "atom": "Mn1", "which_is": "Mn in C7H9Mn, bonded to 5 C, and to Si of the surface", "atoms_like_it_with_itself": 1, "bond_lengths_ang": {"C": [2.29, 2.29, 2.32, 2.32, 2.35], "surface Si": [2.45]}, "height_over_the_clean_face's_outermost_heavy_atom_ang": 2.3, "doubt": "Its energy was slow to settle, probably as electrons drifted into a level that the hole pulls down. So every functional's value may include some or all of that transfer, and a measured line may be split, or lie higher. The atom has a moment, so its measured line is split by the hole's spin, and this is only about the mean of those parts.", "binding_energy_eV": {"r²SCAN": 645.4, "PBEsol": 645.23}, "shifts": [{"from": "free Mn(MeCp)(CO)3's Mn bonded to 8 C", "eV": {"r²SCAN": -0.64, "PBEsol": -0.96}, "initial-state_part_in_r²SCAN_eV": 0.17, "final-state_part_in_r²SCAN_eV": -0.81}], "in_r²SCAN": {"bader_charge_without_and_with_the_hole_e": [0.94, 0.89], "species'_gain_of_bader_electrons_with_the_hole": 0.63, "moment_without_and_with_the_hole_muB": [4.13, 3.39], "correction_for_the_hole's_images_already_included_eV": 2.82}}, {"line": "C 1s", "atom": "C2", "which_is": "C in C7H9Mn, bonded to H, 2 C and Mn", "atoms_like_it_with_itself": 4, "bond_lengths_ang": {"H": [1.08], "C": [1.42, 1.42], "Mn": [2.32]}, "height_over_the_clean_face's_outermost_heavy_atom_ang": 4.5, "binding_energy_eV": {"r²SCAN": 289.45, "HSE06": 289.49, "PBEsol": 289.51}, "shifts": [{"from": "free CH4's C bonded to 4 H", "eV": {"r²SCAN": -1.39, "HSE06": -1.35, "PBEsol": -1.33}, "initial-state_part_in_r²SCAN_eV": 1.48, "final-state_part_in_r²SCAN_eV": -2.87}], "in_r²SCAN": {"bader_charge_without_and_with_the_hole_e": [-0.28, -1.29], "species'_gain_of_bader_electrons_with_the_hole": 0.27, "range_of_the_like_atoms'_initial-state_shifts_from_this_one_eV": [-0.04, 0.1], "correction_for_the_hole's_images_already_included_eV": 3.23}}, {"line": "C 1s", "atom": "C3", "which_is": "C in C7H9Mn, bonded to 3 C and Mn", "atoms_like_it_with_itself": 1, "bond_lengths_ang": {"C": [1.42, 1.42, 1.5], "Mn": [2.35]}, "height_over_the_clean_face's_outermost_heavy_atom_ang": 4.0, "binding_energy_eV": {"r²SCAN": 289.58, "HSE06": 289.63, "PBEsol": 289.67}, "shifts": [{"from": "free CH4's C bonded to 4 H", "eV": {"r²SCAN": -1.26, "HSE06": -1.21, "PBEsol": -1.17}, "initial-state_part_in_r²SCAN_eV": 1.7, "final-state_part_in_r²SCAN_eV": -2.96}], "in_r²SCAN": {"bader_charge_without_and_with_the_hole_e": [-0.05, -1.2], "species'_gain_of_bader_electrons_with_the_hole": 0.26, "correction_for_the_hole's_images_already_included_eV": 3.19}}, {"line": "C 1s", "atom": "C4", "which_is": "C in C7H9Mn, bonded to 2 H and 2 C", "atoms_like_it_with_itself": 1, "bond_lengths_ang": {"H": [1.09, 1.1], "C": [1.5, 1.53]}, "height_over_the_clean_face's_outermost_heavy_atom_ang": 3.8, "binding_energy_eV": {"r²SCAN": 290.03, "HSE06": 290.03, "PBEsol": 290.02}, "shifts": [{"from": "free CH4's C bonded to 4 H", "eV": {"r²SCAN": -0.81, "HSE06": -0.81, "PBEsol": -0.82}, "initial-state_part_in_r²SCAN_eV": 1.37, "final-state_part_in_r²SCAN_eV": -2.18}], "in_r²SCAN": {"bader_charge_without_and_with_the_hole_e": [0.07, -1.08], "species'_gain_of_bader_electrons_with_the_hole": 0.16, "correction_for_the_hole's_images_already_included_eV": 3.23}}, {"line": "C 1s", "atom": "C5", "which_is": "C in C7H9Mn, bonded to 3 H and C", "atoms_like_it_with_itself": 1, "bond_lengths_ang": {"H": [1.09, 1.09, 1.09], "C": [1.53]}, "height_over_the_clean_face's_outermost_heavy_atom_ang": 4.3, "binding_energy_eV": {"r²SCAN": 289.9, "HSE06": 289.89, "PBEsol": 289.89}, "shifts": [{"from": "free CH4's C bonded to 4 H", "eV": {"r²SCAN": -0.94, "HSE06": -0.95, "PBEsol": -0.95}, "initial-state_part_in_r²SCAN_eV": 0.89, "final-state_part_in_r²SCAN_eV": -1.83}], "in_r²SCAN": {"bader_charge_without_and_with_the_hole_e": [0.02, -1.12], "species'_gain_of_bader_electrons_with_the_hole": 0.14, "correction_for_the_hole's_images_already_included_eV": 3.34}}, {"line": "Si 2p3/2", "atom": "Si6", "which_is": "surface Si bonded to 3 Si, and to Mn of the species", "atoms_like_it_with_itself": 1, "bond_lengths_ang": {"Si": [2.36, 2.37, 2.42], "species Mn": [2.45]}, "height_over_the_clean_face's_outermost_heavy_atom_ang": 0.1, "binding_energy_eV": {"r²SCAN": 103.56, "HSE06": 103.63, "PBEsol": 103.72}, "shifts": [{"from": "the substrate's own line", "eV": {"r²SCAN": -0.29, "HSE06": -0.28, "PBEsol": -0.27}, "initial-state_part_in_r²SCAN_eV": -0.36, "final-state_part_in_r²SCAN_eV": 0.07}], "in_r²SCAN": {"bader_charge_without_and_with_the_hole_e": [-0.16, -1.36], "correction_for_the_hole's_images_already_included_eV": 2.6}}], "agreement_of_the_functionals": {"shifts_whose_sign_they_agree_on": 6, "shifts_whose_sign_they_disagree_on": 0, "their_mean_span": "0.12 eV, or 14% of the shifts' mean size"}, "clean_face's_top_atoms'_binding_energies_in_r²SCAN_eV": ["Si bonded to H and 3 Si, 0.0 Å deep: 104.12", "Si bonded to 4 Si, 1.2 Å deep: 103.87"], "structure": {"about": "In Å, with z along the outward normal. The atoms with lines are numbered, and the rest of the species and the slab's nearest atoms follow.", "cell_ang": [[10.872, 0.0, 0.0], [0.0, 10.872, 0.0], [0.0, 0.0, 25.0]], "atoms": ["Mn1 0.00 0.00 0.00", "C2 0.49 -0.60 2.18", "C3 -0.40 -1.59 1.69", "C4 -0.08 -3.04 1.49", "C5 -1.17 -3.97 2.02", "Si6 0.84 -0.64 -2.21", "C -1.62 -0.93 1.38", "C -0.17 0.66 2.18", "C -1.48 0.45 1.68", "H -2.51 -1.40 0.97", "H 0.87 -3.26 1.98", "H 0.07 -3.26 0.43", "H -2.11 -3.81 1.50", "H -0.89 -5.02 1.87", "H -1.34 -3.81 3.08", "H 1.51 -0.78 2.50", "H 0.24 1.60 2.53", "H -2.24 1.21 1.57", "Si 1.80 1.08 -3.51", "Si -0.89 -1.61 -3.51", "Si 2.54 -2.36 -2.27", "H -2.22 -3.03 -0.91", "H 0.22 -5.50 -0.89", "H -2.46 2.65 -0.89", "H 2.95 -2.77 -0.89", "Si -0.14 -5.11 -2.29", "Si -1.84 -3.40 -2.31", "H 5.67 -0.05 -0.88"]}, "run_times": ["the ground state of a slab in VASP, in PBEsol and then r²SCAN, with its answer to a field (96 atoms): 1,024 s on 16 vCPUs (Intel Xeon).", "the ground state of a slab in VASP, in PBEsol and then r²SCAN and then HSE06 (96 atoms): 1,915 s on 16 vCPUs (AMD EPYC).", "a core hole of a slab in VASP, in PBEsol and then r²SCAN, 6 runs (96 atoms): 574 to 846 s each on 16 vCPUs (AMD EPYC, Intel Xeon).", "a core hole of a slab in VASP, in PBEsol and then r²SCAN and then HSE06, 6 runs (96 atoms): 879 to 2,593 s each on 16 vCPUs (AMD EPYC, Intel Xeon)."]}